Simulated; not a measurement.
{"formula": "GaAl4Sb5", "space_group": "Imm2", "property": "spin–orbit splittings at the band edges", "method": {"name": "r²SCAN with spin–orbit coupling", "program": "dft", "known_error": "In our tests on 11 semiconductors with no atom heavier than tellurium, r²SCAN's split-off energies were typically 5% under the measured ones (in Carrier and Wei, arXiv:cond-mat/0403409), while its gaps are usually too narrow, and its spin splittings have had only one test against measurement (Sakano et al., arXiv:1205.3005)."}, "notes": ["The bands, and so the gap, were made self-consistent with spin–orbit coupling, with no atom moved.", "Coordinates of k are in the reciprocal axes of the conventional cell.", "The remaining notes are on the crystal's structure and ground state.", "The gap in r²SCAN+rVV10 is typically 20 to 30% too narrow, by our tests.", "With spin–orbit coupling a gap in r²SCAN+rVV10 is usually too narrow, so it needn't be nearer the real one than the gap without."], "values": {"r²SCAN_gap_without_the_coupling_eV": 1.3, "r²SCAN_gap_with_the_coupling_eV": 1.09, "valence_top_at": "Γ", "conduction_bottom_at": "near k = (0, 0.04, 0.41)", "valence_spin_splitting_meV": 0, "valence_spin_splitting_coefficient_α_eV_Å": "under 0.05", "conduction_spin_splitting_meV": 4}, "measured": ["Measured on Al0.8Ga0.2Sb (alloy, F-43m): band gap 1.49 eV (300 K, cast ingot, p-type 8.6e17 to 2.8e18 cm-3, optical)."], "structure": {"cell": {"a": 4.352, "b": 21.729, "c": 6.143}, "sites": [["Ga", "2a", 0, 0, 0], ["Al", "4d", 0, 0.1996, 0.0008], ["Al", "4d", 0, 0.4004, 0.0003], ["Sb", "2b", 0, 0.5, 0.7474], ["Sb", "4d", 0, 0.0994, 0.7504], ["Sb", "4d", 0, 0.3, 0.7509]], "relaxed_in": "r²SCAN+rVV10", "starting_structure": "a calculated one from the Materials Project"}, "ground_state": {"method": "r²SCAN+rVV10", "program": "dft", "energy_above_hull_meV_per_atom": 2, "magnetic_order": "none"}, "notes_on_the_results": {"notes": ["Without the coupling, the valence edge at Γ has three levels within 14 meV. With it, the second pair of levels there lies 8.5 meV lower than the first, and the third 670 meV lower. The closest fit to one threefold level has a split-off energy of 666 meV. That doesn't count as a value, since without the coupling another level lies 676 meV lower, and the coupling here may be strong enough to mingle the two.", "Without the coupling, the conduction edge isn't a threefold level that lies clear of the other bands, so it gets no split-off energy.", "Spins at the valence edge: the band's two branches lie within 1 meV of each other. Near Γ they have no splitting that is linear in k, or one with a coefficient under 0.05 eV Å.", "Spins at the conduction edge: the band's two branches lie 4.1 meV apart. The edge lies 0.162 Å⁻¹ from the zone-boundary point k = (0, 0.5, 0.5), where time reversal makes them meet, and 75 meV lower than the band there. That is more than the splitting, so the edge has been moved by something else, and no Rashba coefficient describes it. Close to that point the band's branches part by 2αk, with α of 0.41 eV Å roughly across [0 1 2] and next to nothing along it, which doesn't count as the edge's."]}, "run_times": {"this_property": ["r²SCAN single point, 2 runs (10 atoms): 7 s (36 k-points) and 14 s (200 k-points) on 4 vCPUs (AMD EPYC).", "r²SCAN single point with band energies, 3 runs (10 atoms, 36 k-points): from 19 s (bands at 10 k-points) to 28 s (bands at 27 k-points) on 4 vCPUs, summing to 75 s.", "r²SCAN+SOC single point with band energies (10 atoms, 36 k-points, with a search for the band edges): 2.9 min on 16 vCPUs (AMD EPYC).", "Together these used 52 vCPU-minutes."]}}